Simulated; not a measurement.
{"formula": "Li3HoSb2", "space_group": "P-3m1", "property": "optical response and colour of a metal", "method": {"name": "r²SCAN", "program": "our DFT code", "known_error": "In our tests on 21 metals, its reflectance near 633 nm missed the measured one by 4 percentage points in the median, but by 19 to 28 in copper, TiN and AuAl₂, and in an earlier test by 38 in VN."}, "notes": ["The spectrum is that of independent particles, without local fields or spin–orbit coupling. The free electrons' damping isn't calculated, but taken as 0.1 eV. The transitions between bands are smeared by 0.1 eV, and their lifetimes, which would smooth peaks and dips, are left out.", "A reflectance is a flat surface's at normal incidence, and the colour is that of its mirror reflection in daylight. They and ε are means over polarisations. The film is free-standing and has that mean ε, and the sunlight is AM1.5G. The sphere is far smaller than the wavelength, and a value for a range is a mean over photon energy. The dip is the lowest clear local minimum from 390 to 750 nm, and its place is only rough.", "The 4f electrons of Ho are held in the core, so every transition from or to them is missing.", "The remaining notes are on the crystal's structure and ground state.", "Ho is calculated as trivalent, with its 4f electrons held in the core, so their moment and levels are left out. Its PAW file is pslibrary's, regenerated with an added f projector that was set by agreement with VASP.", "The ground state's values with spin–orbit coupling are our DFT code's without it, plus the changes that VASP finds in r²SCAN, since our DFT code can't add it with our PAW files that hold 4f electrons in the core."], "caution": "Some of these results are doubtful; see the notes after them.", "values": {"unscreened_plasma_energy_of_free_electrons_eV": null, "polarisation_of_plasmon_and_onset": "none, as they are those of the mean ε", "lowest_plasmon_eV": null, "interband_onset_eV": 1.17, "reflectance_percent": {"450 nm": 38, "550 nm": 42, "633 nm": 44, "650 nm": 45}, "permittivity_at_633_nm": {"ε1": 13, "ε2": 16}, "dip_in_reflectance": {"wavelength_nm": 470, "reflectance_percent": 37}, "interband_ε2": {"0.5 eV": 0.07, "0.75 eV": 0.01, "1 eV": 0.01, "1.25 eV": 3.3, "1.5 eV": 6.1, "2 eV": 16, "3 eV": 14, "5 eV": 11}, "colour_CIELAB": {"L*": 71, "a*": 1, "b*": 4, "C*": 4}, "sunlight_absorbed_by_an_opaque_piece_percent": 59, "daylight_through_a_10_nm_film_percent": 30, "width_of_hyperbolic_range_eV": 0.0, "absorption_of_a_small_sphere_in_water_um2_per_um3": {"400 to 700 nm": 10, "700 to 1350 nm": 1.4}, "mean_interband_ε2_from_800_to_2500_nm": 1.9}, "structure": {"cell": {"a": 4.519, "c": 7.15}, "sites": [["Li", "1a", 0, 0, 0], ["Li", "2d", "1/3", "2/3", 0.1478], ["Ho", "1b", 0, 0, 0.5], ["Sb", "2d", "1/3", "2/3", 0.7469]], "relaxed_in": "r²SCAN", "starting_structure": "a calculated one from the Materials Project"}, "ground_state": {"method": "r²SCAN", "program": "our DFT code", "energy_above_hull_meV_per_atom": 0, "magnetic_order_without_4f_moments": "none"}, "notes_on_the_results": {"notes": ["In this method it is a semimetal, whose few free carriers depend on how the Fermi level is smeared. Their plasma energy comes out about 0.3 eV (0.3 across c and 0.4 along c), which is too rough to count as a value, and the plasmon gets none either.", "Up to 8 eV, the mean ε₂ of the transitions between bands has local peaks of 16 at 2.0 eV and 14 at 3.0 eV. It first reaches 1 at 1.17 eV.", "At 633 nm, by axis, ε is 15 + 20i across c and 11 + 8.5i along c. Depending on the polarisation, it reflects 49% across c and 36% along c, a contrast of 13 points.", "The absorption of a small sphere of it in water has no strong, clear peak between 0.5 and 5 eV, but rises to 43 μm² per μm³ by 5 eV. The sphere's plasmon needs ε₁ near −3.5 and a small ε₂.", "From 4.56 eV to 5.33 eV, ε₁ is negative for one polarisation and positive for another. But to count as hyperbolic it has to be larger in size than ε₂ in both, and no such range is 0.05 eV wide. Within that stretch it comes nearest at 4.81 eV, where ε is 2.2 + 11i across c and −2.4 + 12i along c.", "The remaining notes are on the crystal's structure and ground state.", "The ground state's bands, in r²SCAN, touch or overlap only slightly, and that functional can close a real gap."]}, "run_times": {"this_property": ["Our DFT code, r²SCAN single point with independent-particle optics (6 atoms, 576 k-points, 42 empty bands): 8.7 min on 4 vCPUs (AMD EPYC)."]}}